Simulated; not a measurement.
{"formula": "Co2In2O7", "space_group": "I4_1/amd", "property": "electric field gradients and quadrupole couplings", "method": {"name": "r²SCAN+U (U = 2.3 eV on Co)", "program": "dft", "known_error": "In our tests on 74 crystals, none a known magnet or with a U, 83 quadrupole couplings lay typically 10% from the measured ones, but small ones can be far off, and in four salts with nearly degenerate d orbitals Fe's Mössbauer splittings were mostly 1.6 to 3 times too large."}, "notes": ["The gradients are for atoms at rest. Vzz is the tensor's principal value of largest size. A coupling is the size of eQVzz/h, for the isotope's tabulated quadrupole moment Q (Stone, IAEA, INDC(NDS)-0833, 2021). A site's number counts its element's sites in the structure's order.", "Spin–orbit coupling is left out, which can move the gradients at and beside In. In our tests it moved some heavy elements' by next to nothing, and Bi's in Bi₂Se₃ by over half.", "The gradients are those of the magnetic state, whose order, uneven filling of the orbitals or slight distortion can give a site a gradient or an asymmetry that the structure's symmetry forbids. Where it makes a site's atoms differ, the largest is given. An NQR line leaves out the hyperfine field of that order, which would split it.", "The remaining notes are on the crystal's structure and ground state.", "In our tests on oxides, the gap in r²SCAN with a U missed measured ones by 0.5 eV on average, and was about as often too wide as too narrow.", "r²SCAN+U can choose the wrong magnetic order, or give one to a crystal that really has none.", "With a U, an order of the d orbitals can distort a crystal far more than it really does."], "caution": "Some of these results are doubtful; see the notes after them.", "values": {"sites": {"Co": {"Vzz_1e21_V_per_m2": 14.8, "asymmetry": 0.62, "isotope": "59Co", "quadrupole_coupling_size_MHz": 150, "highest_NQR_line_MHz": 30.9}, "In": {"Vzz_1e21_V_per_m2": -12.3, "asymmetry": 0.32, "Vzz_axis": "towards a neighbouring O", "isotope": "115In", "quadrupole_coupling_size_MHz": 229, "highest_NQR_line_MHz": 37.9}, "O1": {"Vzz_1e21_V_per_m2": -0.27, "asymmetry": 0.02, "isotope": "17O", "quadrupole_coupling_size_MHz": 0.17, "highest_NQR_line_MHz": 0.051}, "O2": {"Vzz_1e21_V_per_m2": -8.73, "asymmetry": 0.88, "isotope": "17O", "quadrupole_coupling_size_MHz": 5.41, "highest_NQR_line_MHz": 1.46}, "O3": {"Vzz_1e21_V_per_m2": 8.12, "asymmetry": 0.93, "isotope": "17O", "quadrupole_coupling_size_MHz": 5.03, "highest_NQR_line_MHz": 1.34}}}, "structure": {"origin_choice": 2, "cell": {"a": 6.836, "c": 9.549}, "sites": [["Co", "8c", 0, 0, 0], ["In", "8d", 0, 0, 0.5], ["O", "4b", 0, 0.25, 0.375], ["O", "8e", 0, 0.25, 0.0822], ["O", "16g", 0.2034, 0.4534, 0.875]], "relaxed_in": "r²SCAN+U (U = 2.3 eV on Co)", "starting_structure": "a calculated one from the Materials Project"}, "ground_state": {"method": "r²SCAN+U", "program": "dft", "energy_above_hull_meV_per_atom": 73, "magnetic_order": "antiferromagnetic"}, "notes_on_the_results": {"notes": ["By Löwdin's projections, In's p orbital along the axis of Vzz holds 0.38 electrons, and the two across it 0.39 each on average. These counts move charge from anions to cations, so they compare only between sites with like neighbours, and to about 0.03 electron. In our tests an imbalance of under 0.2 electron followed the gradient poorly.", "Where the asymmetry is near 1, Vzz's sign and axis say little.", "The remaining notes are on the crystal's structure and ground state.", "The crystal's relaxation began in space group Fd-3m with 22 atoms in the primitive cell, and didn't keep that symmetry.", "The electrons with a U may settle in several states, and this is the lowest that a search found in this cell."]}, "run_times": {"this_property": ["r²SCAN+U single point with electric field gradients (44 atoms, 96 k-points, spin-polarised): 63 s on 16 vCPUs (AMD EPYC).", "r²SCAN+U single point (44 atoms, 96 k-points, spin-polarised): 80 s on 16 vCPUs (AMD EPYC).", "Together these used 38 vCPU-minutes."]}}